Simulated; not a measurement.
{"formula": "GaNbO4", "space_group": "P2/c", "property": "orbital make-up of the electronic states", "method": {"name": "r²SCAN, with Löwdin's projections of the states", "program": "our DFT code", "known_error": "In our tests on 61 crystals, our DFT code and VASP agreed within 0.05 eV on a centre and 1 point on a share nine times in ten, but another choice of orbitals often changes a share by 10 to 60% of itself, and typically moves a centre by 0.1 eV, or by 0.3 for an early metal's d and 0.7 for a metal's p."}, "notes": ["Our DFT code projects the states on free atoms' orbitals, made orthogonal by Löwdin's method, and our own script averages over energy, so counts and shares are approximate.", "A shell's centre is the mean energy of the middle 80% of its filled states, over all its element's atoms, and its marks are the means around their 10% and 90% points. Its count includes its share of the bonds, so a formally empty shell has one too.", "What a shell has below the lowest energy that is counted, as in the 2s bands of N, O and F, is left out, so its count can be short.", "Energies are from the valence-band top, and states are counted down to −12 eV, or −17 for Ga 4s. A shell may have gaps between its marks, so its centre is a mean and needn't be a level. Weight in a distant band can pull a mark far out, and the centre too.", "The shares of the highest filled and the lowest empty state are means over any states that are degenerate with them. Those within 0.3 eV can differ, since a flatter band nearby can outweigh that state.", "The rest of the states lies in shells that aren't named, such as most elements' outer s, or in no orbital, as between the atoms. Most metals' empty p shells aren't projected on, so their neighbours' counts and shares take in part of that weight.", "The remaining notes are on the crystal's structure and ground state.", "In a wide-gap oxide of Ti, V, Nb, Ta, Mo or W, the gap in r²SCAN is typically 0 to 15% below the measured edge of absorption, by our tests."], "structure": {"cell": {"a": 4.612, "b": 5.575, "c": 4.95, "beta": 90.89}, "sites": [["Ga", "2e", 0, 0.1657, 0.25], ["Nb", "2f", 0.5, 0.6849, 0.25], ["O", "4g", 0.2287, 0.1135, 0.9224], ["O", "4g", 0.2717, 0.3862, 0.4205]], "relaxed_in": "r²SCAN", "starting_structure": "a calculated one from the Alexandria database"}, "values": {"filled_shells": {"Ga 4s": {"electrons_per_atom": 0.5, "centre_eV": -5.83, "lower_mark_eV": -6.4, "upper_mark_eV": -3.4}, "Ga 4p": {"electrons_per_atom": 0.7, "centre_eV": -3.83, "lower_mark_eV": -5.1, "upper_mark_eV": -1.7}, "Nb 4d": {"electrons_per_atom": 2.5, "centre_eV": -3.52, "lower_mark_eV": -5.5, "upper_mark_eV": -1.4}, "O 2p": {"electrons_per_atom": 4.9, "centre_eV": -2.29, "lower_mark_eV": -5.1, "upper_mark_eV": -0.4}}, "shares_within_0.3_eV_of_the_valence_band_top_percent": {"O 2p": 96, "Nb 4d": 2, "the rest": 2}, "shares_within_0.3_eV_of_the_conduction_band_bottom_percent": {"Nb 4d": 68, "O 2p": 14, "Ga 4s": 11, "Ga 4p": 1, "the rest": 6}, "shares_of_the_highest_filled_state_percent": {"O 2p": 97, "Nb 4d": 1, "the rest": 1}, "shares_of_the_lowest_empty_state_percent": {"Nb 4d": 63, "O 2p": 17, "Ga 4s": 13, "Ga 4p": 1, "the rest": 6}}, "ground_state": {"method": "r²SCAN", "program": "our DFT code", "energy_above_hull_meV_per_atom": 0, "magnetic_order": "none"}, "run_times": {"this_property": ["Our DFT code, r²SCAN single point with density of states (12 atoms, 150 k-points, 1,320-point k-mesh for the density of states): 19 s on 16 vCPUs (AMD EPYC)."]}}